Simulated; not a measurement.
{"step": "SiBrCl* → SiBr* + Cl*", "face": "ScSi(010)", "about": "Part of a network of reactions for the thermal atomic layer deposition of ScSi on itself. The slab was cut from the crystal at rev-vdW-DF2's lattice (a = 3.975, b = 9.870, c = 3.658 Å), and is 7.6 Å thick, with its lowest 50% of atoms held and Sc and Si outermost. In rev-vdW-DF2 it had the lowest surface energy of 26 endings of 9 low-index faces that aren't polar, each in its smallest cell, at chemical potentials midway between those of the film's equilibria with its two neighbouring solids. In rev-vdW-DF2's tests of this slab with Cl, CO and an adatom, a finer k-mesh than the energies' moved an energy of adsorption by up to 0.01 eV (0.6%), a wider cell (where the site was the same) by 0.007 eV (0.3%), and more held layers by 0.02 eV (1.1%), where the percentages are of those energies' mean size. Its low work function can bring the program's warning of density in the vacuum, but 7.5 Å more vacuum moved the energies of HN(CH₃)₂, CH₃ and Br by at most 0.001 eV (0.1% of their binding).", "method": "Plane-wave PAW DFT in our DFT code. rev-vdW-DF2 made the structures and vibrations, from starts that learned potentials proposed, and r²SCAN+rVV10, optB88-vdW and RPBE are single points on those structures. optB88-vdW is close kin to rev-vdW-DF2, so their agreement shows little, and RPBE has no dispersion, so it binds large fragments too weakly. A star marks what is adsorbed. Each fragment is alone in its cell on a clean face, where a film that grows is crowded and rough. Energies are electronic, with no zero-point energy unless they say so. The slab is Sc32Si32, with its lowest 32 atoms held, in a cell of 1.16 nm² by 25 Å, with a dipole correction. Its k-mesh is 2×2 shifted for structures and 3×3 for energies, which are extrapolated from a Gaussian smearing of 0.2 eV. Each energy had a search for lower electronic states. rev-vdW-DF2's also tested for a magnet, and the other methods have spin only where it found one. Wavenumbers are with the slab held still, so by the reduced mass the stretch of a bond to one of its atoms is too low, by up to about half where that atom is much the lighter. Reactants and products are each at their lowest found, and apart, from runs that aren't among those timed here. Atoms count as bonded within 1.22 times the sum of their covalent radii plus 0.1 Å, and hollows of different stacking aren't told apart.", "search": "The learned potential PET-MAD began 18 scans and 40 guesses with the bonds half made, and refined the lowest, which it also tried at 24 other places. Another learned potential climbed from 32 copies of the lowest tops. A second search began from a low pose of SiBrCl* that DFT had relaxed, and DFT also tried pulling that apart. DFT tried 1 of the lowest paths, and a lower one may exist. Moves between sites and conformers are taken to be faster than the step. One calculator jumped between all these structures, which is the likely cause of any warning on its trajectory's energy.", "known_errors": ["Against 15 barriers of small molecules on Ru, Rh, Ir and NiAl, derived from measurements (three are those of functionals that match molecular beams, one of them RPBE), the mean absolute error was 0.41 eV (46% of the mean size) in rev-vdW-DF2, 0.50 (55%) in r²SCAN+rVV10, 0.35 (39%) in optB88-vdW and 0.16 (18%) in RPBE. On average rev-vdW-DF2 put the 7 from the gas 0.56 eV (77%) too low, the 5 splittings on the surface 0.29 eV (31%) too low and the 3 recombinations 0.28 eV (22%) too high. In rev-vdW-DF2, 29 differences between them of over 0.2 eV (0.87 on average) were 58% off, and 86% had the right sign. So rev-vdW-DF2 missed our pass mark (0.2 eV and 25%, with differences under 50% off and 85% right in sign). RPBE met it. Trends between faces are barely tested. No measured case had a halogen, a precursor or a large ligand, or was on Mo or a silicide.", "A random 162 steps were searched again on PET-MAD alone, about three times as hard and from another seed. In rev-vdW-DF2 its top was over 0.1 eV lower (about 14% of a typical barrier) in 24, and that much higher in 11. Only 10 of the lower ones were converged saddles that lead to the products, and those were at most 0.5 eV lower.", "As a test of the program alone, VASP made r²SCAN+rVV10 single points on the same structures for 1099 steps of smaller fragments without spin. Its barriers differed from our DFT code's by a mean 0.004 eV (0.6% of their mean size), and by at most 0.03."], "outcome": "The top is a saddle that was converged on DFT's forces, with a negative curvature along its mode. DFT relaxations from its two sides gave the structures before and after it. Those could stop at 0.05 eV/Å, so either may be a shelf and no true minimum. The saddle's mode hardly changes the reacting Cl–Si distance, so it's mainly another motion, such as a turn, a slide or an approach to the slab.", "top_above_the_reactants_eV": {"r²SCAN+rVV10": 0.58, "optB88-vdW": 0.64, "RPBE": 0.4}, "reaction_energy_eV": {"rev-vdW-DF2": -1.26, "r²SCAN+rVV10": -1.45, "optB88-vdW": -1.31, "RPBE": -1.34, "range": "0.19 eV, 14% of their mean size (0.19 eV without RPBE)", "signs": "agree"}, "rates": {"about": "By transition-state theory, at kT/h over the highest in free energy of the top and the two sides, with no tunnelling, diffusion or count of equivalent paths. Where two fragments meet, a constant is per site, and is to be multiplied by both coverages. The adsorbate's atoms vibrate harmonically on a rigid slab, with imaginary modes and those under 50 cm⁻¹ raised to that, which understates the entropy of what is loosely bound.", "°C": [200, 300, 400], "forward": {"rev-vdW-DF2_zero_point_change_to_the_top_eV": 0.0, "rev-vdW-DF2_prefactor_over_the_top_at_300_°C_per_s": "3.1e+12", "log10_rate_constant_per_s": {"rev-vdW-DF2": [5.8, 7.0, 7.8], "r²SCAN+rVV10": [6.3, 7.4, 8.1], "optB88-vdW": [5.7, 6.9, 7.7], "RPBE": [8.2, 9.0, 9.5], "range": [2.5, 2.1, 1.8], "range_without_RPBE": [0.6, 0.5, 0.4]}}, "backward": {"rev-vdW-DF2_zero_point_change_to_the_top_eV": -0.01, "rev-vdW-DF2_prefactor_over_the_top_at_300_°C_per_s": "4.2e+12", "log10_rate_constant_per_s": {"rev-vdW-DF2": [-7.4, -3.9, -1.5], "r²SCAN+rVV10": [-8.9, -5.2, -2.5], "optB88-vdW": [-8.1, -4.4, -1.9], "RPBE": [-5.9, -2.6, -0.4], "range": [3.0, 2.6, 2.1], "range_without_RPBE": [1.5, 1.3, 1.0]}}}, "in_rev-vdW-DF2": {"apart": {"SiBrCl*": "Cl to 2 Sc; Si to 4 Sc and 1 Si; Br to 2 Sc", "Cl*": "Cl to 2 Sc", "SiBr*": "Si to 2 Sc and 1 Si; Br to 2 Sc"}, "along_the_path": {"before": {"eV_against_the_top_on_the_structures_mesh": -0.04, "parting_Cl1–Si2_Å": 2.18, "bonded": "Si to 2 Sc and 1 Si; Br to 2 Sc"}, "top": {"eV_against_the_top_on_the_structures_mesh": 0.0, "parting_Cl1–Si2_Å": 2.2, "bonded": "Si to 2 Sc and 1 Si; Br to 2 Sc"}, "after": {"eV_against_the_top_on_the_structures_mesh": -1.71, "parting_Cl1–Si2_Å": 4.62, "bonded": "Cl to 2 Sc; Si to 2 Sc and 1 Si; Br to 2 Sc"}}, "at_the_top": {"bonds_to_the_slab_Å": {"Si2–Si(s)": [2.55], "Si2–Sc(s)": [2.73, 2.77], "Br3–Sc(s)": [2.86, 2.96]}, "own_bonds_Å": {"Cl1–Si2": 2.2, "Si2–Br3": 2.61}, "bader_charge_e": -1.26, "bader_charges_e": {"Cl1": -0.74, "Si2": 0.15, "Br3": -0.67}, "work_function_eV": {"clean": 2.93, "with_it": 4.16}, "d_band_centre_of_the_bonded_atoms_when_clean_eV": 1.38, "largest_move_of_a_slab_atom_Å": 0.23, "wavenumbers_cm-1": "48i 45 56 81 101 119 171 209 376", "structure_Å": "Cl1 0.00 0.00 3.65; Si2 -1.13 0.01 1.76; Br3 -2.79 -1.91 2.41; Si(s) -1.69 -0.62 -0.65; Sc(s) 0.97 -0.61 0.08; Sc(s) -1.92 2.03 0.10; Sc(s) -4.25 -0.65 0.16; Sc(s) -1.52 -3.16 0.17"}}, "run_times": ["a search for a fragment's poses with the learned potential PET-MAD (67 atoms): 380 s on 16 vCPUs (AMD EPYC).", "a search for a step's saddles with the learned potential PET-MAD, 2 runs (67 atoms): 577 to 710 s each on 16 vCPUs (Intel Xeon).", "rev-vdW-DF2 search for a saddle and its ends in our DFT code, with the learned potential PET-MAD choosing the steps, 4 runs (67 atoms): 361 to 2,471 s each on 16 vCPUs (AMD EPYC, Intel Xeon).", "rev-vdW-DF2 relaxation of a slab in our DFT code (64 atoms): 66 s on 16 vCPUs (Intel Xeon).", "rev-vdW-DF2 single point on a slab in our DFT code, with a search for lower electronic states, 3 runs (64 to 67 atoms): 26 to 431 s each on 16 vCPUs (AMD EPYC, Intel Xeon).", "r²SCAN+rVV10 single point on a slab in our DFT code, with a search for lower electronic states, 2 runs (64 to 67 atoms): 91 to 99 s each on 16 vCPUs (AMD EPYC).", "optB88-vdW single point on a slab in our DFT code, with a search for lower electronic states, 2 runs (64 to 67 atoms): 34 to 56 s each on 16 vCPUs (AMD EPYC).", "RPBE single point on a slab in our DFT code, with a search for lower electronic states, 2 runs (64 to 67 atoms): 48 to 58 s each on 16 vCPUs (Intel Xeon).", "searches for saddles and their ends with a learned potential, and not DFT (67 atoms): 28 s on one shared H100.", "rev-vdW-DF2 force constants of an adsorbate by finite differences in our DFT code (67 atoms): 255 s on 16 vCPUs (AMD EPYC)."]}